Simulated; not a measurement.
{"formula": "Ir", "space_group": "Fm-3m", "property": "relaxed structure and ground state", "method": {"name": "optB88-vdW", "program": "VASP 6.6.1", "in_general": "The crystal is relaxed with density functional theory in VASP, a plane-wave PAW code, using optB88-vdW, a nonlocal van der Waals functional, with spin. DFT starts from a learned potential's guess (PET-MAD or PET-OMat) where that lies near the starting structure, and from the starting structure too where the guess goes far. A few collinear magnetic orders are tried wherever a moment survives, and the relaxation keeps the starting symmetry unless such an order lowers it. All this is at 0 K, for perfectly ordered crystals, without zero-point energy, spin–orbit coupling or a Hubbard U. VASP gives the energies, forces and stresses, and our own optimiser moves the atoms and the cell, with the stress corrected for the finite cutoff."}, "structure": {"cell": {"a": 3.88}, "sites": [["Ir", "4a", 0, 0, 0]], "relaxed_in": "optB88-vdW", "starting_structure": "a measured one from the Crystallography Open Database", "before_relaxation": {"space_group": "Fm-3m", "cell": {"a": 3.839}, "sites": [["Ir", "4a", 0, 0, 0]]}}, "values": {"volume_Å3_per_atom": 14.6, "density_g_per_cm3": 21.86, "formation_energy_eV_per_atom": 0.0, "band_gap_eV": 0.0, "magnetic_order": "none"}, "measured": ["Measured at an unlisted temperature: a = 3.839 Å (Wyckoff, Crystal Structures, volume 1, 1963; COD 9008470). The relaxed volume is 3.2% larger."], "notes_on_the_results": {"notes": ["Relaxed Ir: space group Fm-3m, 1 atom in the primitive cell, 14.60 Å³ per atom, 21.86 g/cm³", "Neighbours: Ir has 12 Ir at 2.74 Å [cuboctahedron].", "Formation energy: 0.000 eV per atom, from fcc Ir (space group Fm-3m).", "Magnetism: no moments. No lower state came from starting with parallel or opposed spins.", "Band gap (optB88-vdW): none, so it is a metal. The density of states at the Fermi level, averaged over about 0.1 eV, is 0.99 per eV per atom."]}, "run_times": {"this_calculation": ["VASP, optB88-vdW single point, 5 runs (light settings): from 9 s (1 atom, 14×14×14 k-mesh) to 25 s (2 atoms, 1,372 k-points, spin-polarised) on 16 vCPUs, summing to 84 s.", "The learned potential PET-OMat, finite-difference Hessian to precondition DFT's relaxation, 2 runs (1 atom): 9 s each on 4 vCPUs (AMD EPYC).", "VASP, optB88-vdW relaxation, 2 runs (1 atom, 3 steps): 27 s (15×15×15 k-mesh) and 33 s (19×19×19 k-mesh) on 16 vCPUs (Intel Xeon).", "VASP, optB88-vdW single point with band energies (1 atom, 14×14×14 k-mesh, bands at 232 k-points): 21 s on 16 vCPUs (AMD EPYC).", "Together these used 45 vCPU-minutes."]}}